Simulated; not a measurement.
{"formula": "Na5MoO4N", "space_group": "Cmcm", "property": "relaxed structure and formation energy", "method": {"name": "r²SCAN", "program": "dft", "known_error": "On oxides and halides in our tests, it missed measured formation enthalpies by 0.07 eV per atom and volumes by 1% on average. Its competing phases and elements may have used one too. Put on one zero, their energies agreed within 0.13 meV per atom in nine of ten, but about one magnetic run in fifty ended in another state."}, "notes": ["A learned potential took the relaxation's first steps, and DFT finished it. No distortion of lower symmetry was looked for, except any that an order of spins or orbitals brings, so the crystal may be unstable against one.", "The hull is built from a list of measured and predicted phases of these elements, in the same method. Most of those were relaxed by a learned potential and then loosely by DFT, which in a few left the potential's cell as it was.", "In our tests the cohesive energies of 22 transition metals missed by 0.4 eV per atom on average, and a compound carries its elements' errors in proportion.", "A label such as Na1 counts that element's sites, in the structure's order.", "The formation energy is relative to bcc Na, bcc Mo, O₂ molecules and N₂ molecules.", "Our list of phases has no other structure of this formula, so none was compared.", "The gap in r²SCAN is typically 20 to 30% too narrow, by our tests."], "values": {"formation_energy_eV_per_atom": -1.648, "energy_above_hull_meV_per_atom": 0, "cohesive_energy_eV_per_atom": 4.12, "band_gap_eV": 2.96, "gap_is_direct": false, "least_direct_gap_eV": 3.07, "density_g_per_cm3": 3.2, "volume_Å3_per_atom": 13.64, "magnetic_order": "none", "dimensions_of_bonding": 3, "is_polar": false, "nearest_neighbours_Å": {"Mo–N": 1.74, "Mo–O": 1.95, "Na–O": 2.22}, "neighbours": {"Na1": "4 O at 2.22 Å [NaO₄ square, angles 75 to 105°]", "Na2": "4 O (2 at 2.28 and 2 at 2.44 Å) [NaO₄, with angles of 93, 97, 100 and 154°]", "Na3": "4 O (2 at 2.34 and 2 at 2.40 Å) and 1 N at 2.39 Å [distorted NaO₄N square pyramid]", "Mo": "1 N at 1.74 Å and 4 O at 1.95 Å [MoNO₄ square pyramid]", "O": "1 Mo at 1.95 Å and 5 Na at 2.22 to 2.44 Å", "N": "1 Mo at 1.74 Å and 2 Na at 2.39 Å"}, "shortest_distances_of_other_pairs_Å": {"Na–Na": 3.02, "Na–Mo": 3.07}, "lowest_mixture_of_other_formulas": [{"formula": "Na4MoO5", "space_group": "P-1", "share_of_atoms": 0.455, "formation_energy_eV_per_atom": -2.061}, {"formula": "Na4MoO2N2", "space_group": "P-1", "share_of_atoms": 0.409, "formation_energy_eV_per_atom": -1.253, "structure_is_from": "the Materials Project"}, {"formula": "Na2O", "space_group": "Fm-3m", "share_of_atoms": 0.136, "formation_energy_eV_per_atom": -1.356, "structure_is_from": "the Materials Project"}], "energy_above_that_mixture_meV_per_atom": -14}, "structure": {"cell": {"a": 9.766, "b": 5.772, "c": 10.647}, "sites": [["Na", "4a", 0, 0, 0], ["Na", "8e", 0.3095, 0, 0], ["Na", "8g", 0.1883, 0.142, 0.25], ["Mo", "4c", 0, 0.7082, 0.25], ["O", "16h", 0.1376, 0.1958, 0.6274], ["N", "4c", 0, 0.4069, 0.25]], "relaxed_in": "r²SCAN", "before_relaxation": {"source": "a calculated one from the Materials Project", "space_group": "Cmcm", "cell": {"a": 9.956, "b": 5.846, "c": 10.841}, "sites": [["Na", "4a", 0, 0, 0], ["Na", "8e", 0.3091, 0, 0], ["Na", "8g", 0.1882, 0.1428, 0.25], ["Mo", "4c", 0, 0.7076, 0.25], ["O", "16h", 0.1377, 0.1969, 0.6271], ["N", "4c", 0, 0.4066, 0.25]]}}, "notes_on_the_results": {"notes": ["Through its 4 O, Na1 shares edges with 2 Na and 2 Mo, and corners with 12 Na (Na–O–Na 93 to 170°). Through its 4 O, Na2 shares edges with 5 Na, and corners with 6 Na (Na–O–Na 90 to 155°) and 4 Mo. Through its 4 O and 1 N, Na3 shares edges with 4 Na and 2 Mo, and corners with 9 Na (Na–O/N–Na 90 to 170°) and 1 Mo. Through its 4 O and 1 N, Mo shares edges with 6 Na, and corners with 10 Na.", "The relaxed crystal is itself among the listed phases, one from the Materials Project, and the Materials Project or the COD lists a sample in its space group.", "No moments survive from a start with parallel spins.", "The band gap is indirect, from Γ to the zone-boundary point k = (1, 0, 0). The least direct gap lies at the zone-boundary point k = (1, 0, 0). Here k is in the reciprocal axes of the conventional cell."]}, "run_times": {"relaxation_and_ground_state": ["r²SCAN single point, 2 runs (22 atoms): 18 s (32 k-points, spin-polarised) and 18 s (144 k-points) on 4 vCPUs (AMD EPYC).", "r²SCAN relaxation (22 atoms, 32 k-points, 6 steps): 7 s on 16 vCPUs (AMD EPYC).", "r²SCAN single point with band energies (22 atoms, 32 k-points, bands at 56 k-points): 8 s on 16 vCPUs (AMD EPYC).", "r²SCAN single point with band energies (22 atoms, 32 k-points, bands at 8 k-points): 9 s on 4 vCPUs (AMD EPYC).", "Together these used 7.0 vCPU-minutes."]}}